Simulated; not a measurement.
{"formula": "Sr2PbV2O8", "space_group": "R3m", "property": "refractive index and optical absorption", "method": {"name": "r²SCAN by independent particles, moved to HSE06's gap, without excitons, local fields, phonons or spin–orbit coupling", "program": "dft", "known_error": "In our tests on 54 crystals with direct gaps over 1.2 eV, it missed the refractive index measured below the gap by 3% on average, while Abbe numbers were about a quarter too high, and absorption near the edge was often only half the measured."}, "notes": ["The onsets share the error of HSE06's gap. In our tests on 35 oxides of early transition metals to which it gave over 4 eV, HSE06's gap was always wider than the measured one, mostly an edge of absorption, by 1.0 eV on average.", "Coordinates of k are in the reciprocal axes of the conventional cell.", "The remaining notes are on the crystal's structure and ground state.", "In our tests on thirteen oxides of pentavalent V, the gap in r²SCAN was from 13% narrower than the measured one to 30% wider, and more often wider.", "With spin–orbit coupling a gap in r²SCAN is usually too narrow, so it needn't be nearer the real one than the gap without."], "caution": "Some of these results are doubtful; see the notes after them.", "values": {"refractive_index_at_long_wavelengths": 2.1, "electronic_permittivity": 4.41, "refractive_index_at_589_nm": 2.16, "refractive_index_at_589_nm_by_polarisation": {"across c": 2.15, "along c": 2.18}, "birefringence_at_long_wavelengths": 0.029, "birefringence_at_589_nm": 0.029, "abbe_number": 25, "onset_of_direct_absorption_at_1_per_μm_eV": 4.93, "onset_above_band_gap_eV": 0.17, "onset_of_direct_absorption_at_10_per_μm_eV": 4.93, "direct_absorption_at_589_nm_per_μm": 0, "efficiency_of_an_ideal_solar_cell_0.5_μm_thick_by_direct_absorption_percent": 0.0}, "structure": {"cell": {"a": 5.637, "c": 20.158}, "sites": [["Sr", "3a", 0, 0, 0], ["Sr", "3a", 0, 0, 0.2007], ["Pb", "3a", 0, 0, 0.4032], ["V", "3a", 0, 0, 0.6061], ["V", "3a", 0, 0, 0.7954], ["O", "3a", 0, 0, 0.5219], ["O", "3a", 0, 0, 0.8792], ["O", "9b", 0.1656, 0.8344, 0.7668], ["O", "9b", 0.1681, 0.8319, 0.301]], "relaxed_in": "r²SCAN", "starting_structure": "a calculated one, made by putting other elements into a structure from the Materials Project or the Crystallography Open Database and relaxing it with the learned potential PET-OMat"}, "ground_state": {"method": "r²SCAN", "program": "dft", "energy_above_hull_meV_per_atom": 4, "magnetic_order": "none"}, "notes_on_the_results": {"notes": ["Every transition is moved up by 0.94 eV, which makes the least direct gap 4.93 eV, as in HSE06. The band gap in HSE06 is 4.76 eV, and without phonons nothing is absorbed between the two.", "The transition across r²SCAN's least direct gap, at a point near k = (0.34, 0.34, 0), is allowed: its Kane energy 2|p|²/m is 1.37 eV, as a mean over polarisations (1.9 across c and 0.31 along c).", "Up to 12 eV, the mean ε₂, smoothed by 0.1 eV, has peaks of 6.0 at 5.8 eV and 7.3 at 7.3 eV.", "Spin–orbit coupling, which is left out, narrows the least direct gap by 0.43 eV, and may move the onsets by as much."]}, "run_times": {"this_property": ["HSE06 single point with band energies (13 atoms, 36 k-points, bands at 4 k-points): 12 s on 16 vCPUs (AMD EPYC 9R45).", "r²SCAN single point with independent-particle optics (13 atoms, 108 k-points, 114 bands, k·p interpolation between the k-points): 51 s on 4 vCPUs (Intel Xeon).", "r²SCAN single point with independent-particle optics (13 atoms, 108 k-points, 1 k-point for the optics, 44 empty bands): 23 s on 4 vCPUs (Intel Xeon).", "Together these used 8.1 vCPU-minutes."]}}